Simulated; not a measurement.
{"series": "CH3CH2C* → CH3CHC* + H*, on the clean faces of conductors", "what_changes": "the face", "about": "These values are gathered from the members' own records, and the series may have further members that aren't given here. A pair of members is compared in the methods that have both. The methods disagree on it if two put it in opposite orders, each by more than any stated margin, and it's otherwise too close to tell if one is within that margin. Signs are counted likewise. A percentage is null where the mean size is within the margin. Agreement between methods doesn't show that they're right.", "quantities": [{"quantity": "the reaction's energy, in eV", "methods_and_checks": ["Plane-wave PAW DFT. rev-vdW-DF2 made the structures and vibrations, from starts that learned potentials proposed, and r²SCAN+rVV10, optB88-vdW and RPBE are single points on those structures. optB88-vdW is close kin to rev-vdW-DF2, so their agreement shows little, and RPBE has no dispersion, so it binds large fragments too weakly. A star marks what is adsorbed. Each fragment is alone in its cell on a clean face, where a film that grows is crowded and rough. Energies are electronic, with no zero-point energy unless they say so. Against 9 binding energies of H, O and small molecules on Ru, Rh and Ir, derived from measurements, the mean absolute error was 0.33 eV (29% of the mean size) in rev-vdW-DF2, 0.49 (43%) in r²SCAN+rVV10, 0.33 (29%) in optB88-vdW and 0.29 (25%) in RPBE. In rev-vdW-DF2, all of them were too strong. RPBE's error is mostly that of NH₃ and two alkanes, which it binds too weakly or not at all. In rev-vdW-DF2, 7 differences between them of over 0.2 eV (0.61 on average) were 25% off, and 100% had the right sign. So rev-vdW-DF2 missed our pass mark (0.2 eV and 25%, with differences under 50% off and 85% right in sign). Trends between faces are barely tested. No measured case had a halogen, a precursor or a large ligand, or was on Mo or a compound."], "members": [{"member": "Al₃Sc(111)", "rev-vdW-DF2": -0.29, "r²SCAN+rVV10": -0.36, "optB88-vdW": -0.3, "RPBE": -0.29}, {"member": "Al₃Ta(110)", "rev-vdW-DF2": 0.46, "r²SCAN+rVV10": 0.44, "optB88-vdW": 0.46, "RPBE": 0.49}, {"member": "Al₃Ti(110)", "rev-vdW-DF2": 0.27, "r²SCAN+rVV10": 0.28, "optB88-vdW": 0.29, "RPBE": 0.49}, {"member": "C49-TiSi₂(021)", "rev-vdW-DF2": 0.31, "r²SCAN+rVV10": 0.3, "optB88-vdW": 0.33, "RPBE": 0.41}, {"member": "C54-TiSi₂(111)", "rev-vdW-DF2": 0.14, "r²SCAN+rVV10": 0.16, "optB88-vdW": 0.11, "RPBE": 0.2}, {"member": "C54-TiSi₂(131)", "rev-vdW-DF2": 0.19, "r²SCAN+rVV10": 0.31, "optB88-vdW": 0.22, "RPBE": 0.15}, {"member": "Co(0001)", "rev-vdW-DF2": 0.06, "r²SCAN+rVV10": -0.07, "optB88-vdW": 0.12, "RPBE": 0.24}, {"member": "CoSi(100)", "rev-vdW-DF2": 0.36, "r²SCAN+rVV10": 0.46, "optB88-vdW": 0.38, "RPBE": 0.26}, {"member": "CsCl-type RuSi(110)", "rev-vdW-DF2": -0.01, "r²SCAN+rVV10": -0.05, "optB88-vdW": 0.04, "RPBE": 0.14}, {"member": "D0₂₃-ZrAl₃(110)", "rev-vdW-DF2": 0.04, "r²SCAN+rVV10": 0.15, "optB88-vdW": 0.05, "RPBE": 0.23}, {"member": "HfSi(210)", "rev-vdW-DF2": 0.14, "r²SCAN+rVV10": 0.18, "optB88-vdW": 0.14, "RPBE": 0.22}, {"member": "Ir(100)", "rev-vdW-DF2": -0.03, "r²SCAN+rVV10": -0.12, "optB88-vdW": 0.04, "RPBE": 0.12}, {"member": "Ir(111)", "rev-vdW-DF2": 0.07, "r²SCAN+rVV10": -0.05, "optB88-vdW": 0.14, "RPBE": 0.26}, {"member": "Ir(211)", "rev-vdW-DF2": -0.26, "r²SCAN+rVV10": -0.39, "optB88-vdW": -0.18, "RPBE": -0.15}, {"member": "IrSi(011)", "rev-vdW-DF2": -0.11, "r²SCAN+rVV10": -0.22, "optB88-vdW": 0.0, "RPBE": 0.06}, {"member": "Mo(110)", "rev-vdW-DF2": -0.18, "r²SCAN+rVV10": -0.22, "optB88-vdW": -0.11, "RPBE": 0.03}, {"member": "Mo(321)", "rev-vdW-DF2": -0.54, "r²SCAN+rVV10": -0.68, "optB88-vdW": -0.47, "RPBE": -0.38}, {"member": "Mo₃Si(110)", "rev-vdW-DF2": 0.19, "r²SCAN+rVV10": 0.19, "optB88-vdW": 0.24, "RPBE": 0.4}, {"member": "Mo₅Si₃(110)", "rev-vdW-DF2": -0.04, "r²SCAN+rVV10": -0.03, "optB88-vdW": -0.01, "RPBE": 0.12}, {"member": "Ni(111)", "rev-vdW-DF2": 0.11, "r²SCAN+rVV10": 0.03, "optB88-vdW": 0.17, "RPBE": 0.32}, {"member": "NiSi(010)", "rev-vdW-DF2": -0.2, "r²SCAN+rVV10": -0.34, "optB88-vdW": -0.18, "RPBE": -0.04}, {"member": "NiSi(111)", "rev-vdW-DF2": -0.29, "r²SCAN+rVV10": -0.46, "optB88-vdW": -0.28, "RPBE": -0.19}, {"member": "NiSi₂(111)", "rev-vdW-DF2": -0.06, "r²SCAN+rVV10": -0.19, "optB88-vdW": -0.06, "RPBE": 0.01}, {"member": "Ni₂Al₃(10-11)", "rev-vdW-DF2": 0.3, "r²SCAN+rVV10": 0.35, "optB88-vdW": 0.25, "RPBE": 0.35}, {"member": "Pt(111)", "rev-vdW-DF2": 0.2, "r²SCAN+rVV10": 0.04, "optB88-vdW": 0.32, "RPBE": 0.46}, {"member": "PtSi(011)", "note": "CH3CH2C* moves an atom of the slab by 0.77 Å, so it doesn't simply lie on the face as that was cut. CH3CHC* moves an atom of the slab by 1.05 Å, so it doesn't simply lie on the face as that was cut.", "rev-vdW-DF2": -0.2, "r²SCAN+rVV10": -0.31, "optB88-vdW": -0.24, "RPBE": -0.49}, {"member": "Rh(100)", "rev-vdW-DF2": 0.04, "r²SCAN+rVV10": -0.04, "optB88-vdW": 0.09, "RPBE": 0.2}, {"member": "Rh(111)", "rev-vdW-DF2": 0.09, "r²SCAN+rVV10": 0.01, "optB88-vdW": 0.18, "RPBE": 0.3}, {"member": "Rh(211)", "rev-vdW-DF2": -0.1, "r²SCAN+rVV10": -0.23, "optB88-vdW": 0.0, "RPBE": 0.25}, {"member": "Ru(0001)", "rev-vdW-DF2": -0.2, "r²SCAN+rVV10": -0.27, "optB88-vdW": -0.11, "RPBE": 0.0}, {"member": "Ru(10-11)", "rev-vdW-DF2": -0.02, "r²SCAN+rVV10": -0.08, "optB88-vdW": 0.06, "RPBE": 0.15}, {"member": "Ru(10-15)", "rev-vdW-DF2": -0.46, "r²SCAN+rVV10": -0.55, "optB88-vdW": -0.35, "RPBE": -0.24}, {"member": "RuAl(100)", "rev-vdW-DF2": 0.09, "r²SCAN+rVV10": 0.15, "optB88-vdW": 0.06, "RPBE": 0.09}, {"member": "ScSi(010)", "rev-vdW-DF2": -0.05, "r²SCAN+rVV10": -0.1, "optB88-vdW": -0.1, "RPBE": 0.02}, {"member": "TaSi₂(10-12)", "rev-vdW-DF2": 0.06, "r²SCAN+rVV10": 0.03, "optB88-vdW": 0.13, "RPBE": 0.27}, {"member": "TiN(100)", "rev-vdW-DF2": 0.55, "r²SCAN+rVV10": 0.51, "optB88-vdW": 0.49, "RPBE": 0.46}, {"member": "TiSi(210)", "rev-vdW-DF2": 0.25, "r²SCAN+rVV10": 0.31, "optB88-vdW": 0.25, "RPBE": 0.34}, {"member": "Ti₅Si₃(0001)", "note": "CH3CH2C* has no spin in r²SCAN+rVV10, which would make the slab a stronger magnet. Its energy includes rev-vdW-DF2's change with spin less the clean slab's, of -0.02 eV. CH3CH2C* had the program's warning on its electronic state: unconfirmed state. CH3CHC* has no spin in r²SCAN+rVV10, which would make the slab a stronger magnet. Its energy includes rev-vdW-DF2's change with spin less the clean slab's, of -0.01 eV. CH3CHC* had the program's warning on its electronic state: unconfirmed state. H* has no spin in r²SCAN+rVV10, which would make the slab a stronger magnet. Its energy includes rev-vdW-DF2's change with spin less the clean slab's, of -0.03 eV. H* had the program's warning on its electronic state: changed order, unconfirmed state.", "rev-vdW-DF2": -0.86, "r²SCAN+rVV10": -0.88, "optB88-vdW": -0.8, "RPBE": -0.56}, {"member": "ZrSi₂(021)", "rev-vdW-DF2": 0.1, "r²SCAN+rVV10": 0.17, "optB88-vdW": 0.09, "RPBE": 0.28}, {"member": "hexagonal MoSi₂(10-11)", "rev-vdW-DF2": -0.18, "r²SCAN+rVV10": -0.18, "optB88-vdW": -0.21, "RPBE": -0.06}, {"member": "tetragonal MoSi₂(110)", "rev-vdW-DF2": 0.33, "r²SCAN+rVV10": 0.41, "optB88-vdW": 0.35, "RPBE": 0.5}, {"member": "tetragonal MoSi₂(112)", "note": "CH3CHC* moves distant atoms of the slab by up to 0.44 Å, so its energy may include a change of the face itself.", "rev-vdW-DF2": 0.12, "r²SCAN+rVV10": 0.07, "optB88-vdW": 0.13, "RPBE": 0.25}, {"member": "β-Mo₂N(001)", "rev-vdW-DF2": -0.17, "r²SCAN+rVV10": -0.14, "optB88-vdW": -0.12, "RPBE": -0.09}, {"member": "γ-TiAl(110)", "rev-vdW-DF2": -0.03, "r²SCAN+rVV10": 0.0, "optB88-vdW": -0.03, "RPBE": 0.08}, {"member": "δ-Ni₂Si(100)", "rev-vdW-DF2": -0.02, "r²SCAN+rVV10": 0.02, "optB88-vdW": 0.0, "RPBE": -0.07}, {"member": "ε-TaN(10-11)", "rev-vdW-DF2": -0.44, "r²SCAN+rVV10": -0.39, "optB88-vdW": -0.43, "RPBE": -0.4}, {"member": "η₂-CuAl(001)", "rev-vdW-DF2": 0.38, "r²SCAN+rVV10": 0.65, "optB88-vdW": 0.22, "RPBE": 0.27}, {"member": "θ-CuAl₂(001)", "rev-vdW-DF2": 0.63, "r²SCAN+rVV10": 0.65, "optB88-vdW": 0.6, "RPBE": 0.71}, {"member": "θ-CuAl₂(101)", "rev-vdW-DF2": 0.01, "r²SCAN+rVV10": -0.03, "optB88-vdW": -0.01, "RPBE": 0.09}], "agreement": {"margin": 0.05, "all methods but RPBE": {"on_each_member's_sign": {"agree": 31, "disagree": 2, "too_close_to_tell": 16}, "on_each_pair's_order": {"agree": 903, "disagree": 47, "too_close_to_tell": 226}}, "all methods": {"on_each_member's_sign": {"agree": 27, "disagree": 5, "too_close_to_tell": 17}, "on_each_pair's_order": {"agree": 830, "disagree": 99, "too_close_to_tell": 247}}, "r²SCAN+rVV10 against rev-vdW-DF2": {"on_each_member's_sign": {"agree": 33, "disagree": 1, "too_close_to_tell": 15}, "on_each_pair's_order": {"agree": 968, "disagree": 16, "too_close_to_tell": 192}, "mean_difference": -0.0257, "mean_absolute_difference_as_percent_of_the_mean_size": 35.2, "mean_absolute_difference_in_changes_between_members_as_percent_of_their_mean_size": 31.8}, "optB88-vdW against rev-vdW-DF2": {"on_each_member's_sign": {"agree": 37, "disagree": 0, "too_close_to_tell": 12}, "on_each_pair's_order": {"agree": 973, "disagree": 6, "too_close_to_tell": 197}, "mean_difference": 0.0247, "mean_absolute_difference_as_percent_of_the_mean_size": 22.0, "mean_absolute_difference_in_changes_between_members_as_percent_of_their_mean_size": 19.3}, "RPBE against rev-vdW-DF2": {"on_each_member's_sign": {"agree": 33, "disagree": 2, "too_close_to_tell": 14}, "on_each_pair's_order": {"agree": 914, "disagree": 43, "too_close_to_tell": 219}, "mean_difference": 0.112, "mean_absolute_difference_as_percent_of_the_mean_size": 67.2, "mean_absolute_difference_in_changes_between_members_as_percent_of_their_mean_size": 40.2}}}, {"quantity": "the barrier, as the rise from the reactants to the highest of them, the top and the products, in eV", "methods_and_checks": ["Plane-wave PAW DFT. rev-vdW-DF2 made the structures and vibrations, from starts that learned potentials proposed, and r²SCAN+rVV10, optB88-vdW and RPBE are single points on those structures. optB88-vdW is close kin to rev-vdW-DF2, so their agreement shows little, and RPBE has no dispersion, so it binds large fragments too weakly. A star marks what is adsorbed. Each fragment is alone in its cell on a clean face, where a film that grows is crowded and rough. Energies are electronic, with no zero-point energy unless they say so. Against 15 barriers of small molecules on Ru, Rh, Ir and NiAl, derived from measurements (three are those of functionals that match molecular beams, one of them RPBE), the mean absolute error was 0.41 eV (46% of the mean size) in rev-vdW-DF2, 0.50 (55%) in r²SCAN+rVV10, 0.35 (39%) in optB88-vdW and 0.16 (18%) in RPBE. On average rev-vdW-DF2 put the 7 from the gas 0.56 eV (77%) too low, the 5 splittings on the surface 0.29 eV (31%) too low and the 3 recombinations 0.28 eV (22%) too high. In rev-vdW-DF2, 29 differences between them of over 0.2 eV (0.87 on average) were 58% off, and 86% had the right sign. So rev-vdW-DF2 missed our pass mark (0.2 eV and 25%, with differences under 50% off and 85% right in sign). RPBE met it. Trends between faces are barely tested. No measured case had a halogen, a precursor or a large ligand, or was on Mo or a silicide."], "members": [{"member": "Al₃Sc(111)", "rev-vdW-DF2": 0.49, "r²SCAN+rVV10": 0.5, "optB88-vdW": 0.52, "RPBE": 0.55}, {"member": "Al₃Ta(110)", "rev-vdW-DF2": 1.08, "r²SCAN+rVV10": 1.04, "optB88-vdW": 1.12, "RPBE": 1.31}, {"member": "Al₃Ti(110)", "rev-vdW-DF2": 0.59, "r²SCAN+rVV10": 0.57, "optB88-vdW": 0.62, "RPBE": 0.81}, {"member": "C49-TiSi₂(021)", "rev-vdW-DF2": 1.03, "r²SCAN+rVV10": 1.18, "optB88-vdW": 1.09, "RPBE": 1.23}, {"member": "C54-TiSi₂(111)", "rev-vdW-DF2": 0.6, "r²SCAN+rVV10": 0.63, "optB88-vdW": 0.61, "RPBE": 0.69}, {"member": "C54-TiSi₂(131)", "rev-vdW-DF2": 0.6, "r²SCAN+rVV10": 0.69, "optB88-vdW": 0.69, "RPBE": 0.57}, {"member": "Co(0001)", "rev-vdW-DF2": 0.58, "r²SCAN+rVV10": 0.57, "optB88-vdW": 0.67, "RPBE": 0.81}, {"member": "CoSi(100)", "rev-vdW-DF2": 0.73, "r²SCAN+rVV10": 0.77, "optB88-vdW": 0.78, "RPBE": 0.73}, {"member": "CsCl-type RuSi(110)", "rev-vdW-DF2": 0.37, "r²SCAN+rVV10": 0.32, "optB88-vdW": 0.45, "RPBE": 0.51}, {"member": "D0₂₃-ZrAl₃(110)", "rev-vdW-DF2": 0.5, "r²SCAN+rVV10": 0.61, "optB88-vdW": 0.55, "RPBE": 0.75}, {"member": "HfSi(210)", "rev-vdW-DF2": 0.53, "r²SCAN+rVV10": 0.59, "optB88-vdW": 0.58, "RPBE": 0.65}, {"member": "Ir(100)", "rev-vdW-DF2": 0.68, "r²SCAN+rVV10": 0.66, "optB88-vdW": 0.75, "RPBE": 0.8}, {"member": "Ir(111)", "rev-vdW-DF2": 0.79, "r²SCAN+rVV10": 0.72, "optB88-vdW": 0.89, "RPBE": 0.96}, {"member": "Ir(211)", "rev-vdW-DF2": 0.47, "r²SCAN+rVV10": 0.38, "optB88-vdW": 0.56, "RPBE": 0.58}, {"member": "IrSi(011)", "rev-vdW-DF2": 0.97, "r²SCAN+rVV10": 0.89, "optB88-vdW": 1.11, "RPBE": 1.2}, {"member": "Mo(110)", "rev-vdW-DF2": 0.4, "r²SCAN+rVV10": 0.42, "optB88-vdW": 0.46, "RPBE": 0.57}, {"member": "Mo(321)", "rev-vdW-DF2": 0.24, "r²SCAN+rVV10": 0.25, "optB88-vdW": 0.28, "RPBE": 0.27}, {"member": "Mo₃Si(110)", "rev-vdW-DF2": 0.48, "r²SCAN+rVV10": 0.49, "optB88-vdW": 0.53, "RPBE": 0.65}, {"member": "Mo₅Si₃(110)", "rev-vdW-DF2": 0.48, "r²SCAN+rVV10": 0.43, "optB88-vdW": 0.54, "RPBE": 0.56}, {"member": "Ni(111)", "rev-vdW-DF2": 0.81, "r²SCAN+rVV10": 0.74, "optB88-vdW": 0.9, "RPBE": 1.03}, {"member": "NiSi(010)", "rev-vdW-DF2": 0.57, "r²SCAN+rVV10": 0.55, "optB88-vdW": 0.65, "RPBE": 0.75}, {"member": "NiSi(111)", "rev-vdW-DF2": 0.73, "r²SCAN+rVV10": 0.66, "optB88-vdW": 0.76, "RPBE": 0.87}, {"member": "NiSi₂(111)", "rev-vdW-DF2": 0.83, "r²SCAN+rVV10": 0.79, "optB88-vdW": 0.86, "RPBE": 0.89}, {"member": "Ni₂Al₃(10-11)", "rev-vdW-DF2": 1.11, "r²SCAN+rVV10": 1.19, "optB88-vdW": 1.1, "RPBE": 1.19}, {"member": "Pt(111)", "rev-vdW-DF2": 0.97, "r²SCAN+rVV10": 0.87, "optB88-vdW": 1.08, "RPBE": 1.21}, {"member": "PtSi(011)", "note": "CH3CH2C* moves an atom of the slab by 0.77 Å, so it doesn't simply lie on the face as that was cut. CH3CHC* moves an atom of the slab by 1.05 Å, so it doesn't simply lie on the face as that was cut. The top moves an atom of the slab by 1.12 Å, so it doesn't simply lie on the face as that was cut.", "rev-vdW-DF2": 0.78, "r²SCAN+rVV10": 0.84, "optB88-vdW": 0.8, "RPBE": 0.86}, {"member": "Rh(100)", "rev-vdW-DF2": 0.6, "r²SCAN+rVV10": 0.57, "optB88-vdW": 0.67, "RPBE": 0.74}, {"member": "Rh(111)", "rev-vdW-DF2": 0.76, "r²SCAN+rVV10": 0.71, "optB88-vdW": 0.85, "RPBE": 0.95}, {"member": "Rh(211)", "rev-vdW-DF2": 0.59, "r²SCAN+rVV10": 0.56, "optB88-vdW": 0.67, "RPBE": 0.72}, {"member": "Ru(0001)", "rev-vdW-DF2": 0.36, "r²SCAN+rVV10": 0.31, "optB88-vdW": 0.46, "RPBE": 0.55}, {"member": "Ru(10-11)", "rev-vdW-DF2": 0.52, "r²SCAN+rVV10": 0.52, "optB88-vdW": 0.59, "RPBE": 0.63}, {"member": "Ru(10-15)", "rev-vdW-DF2": 0.4, "r²SCAN+rVV10": 0.4, "optB88-vdW": 0.4, "RPBE": 0.29}, {"member": "RuAl(100)", "rev-vdW-DF2": 0.58, "r²SCAN+rVV10": 0.64, "optB88-vdW": 0.55, "RPBE": 0.66}, {"member": "ScSi(010)", "rev-vdW-DF2": 0.69, "r²SCAN+rVV10": 0.7, "optB88-vdW": 0.67, "RPBE": 0.8}, {"member": "TaSi₂(10-12)", "rev-vdW-DF2": 0.75, "r²SCAN+rVV10": 0.81, "optB88-vdW": 0.82, "RPBE": 0.96}, {"member": "TiN(100)", "rev-vdW-DF2": 0.95, "r²SCAN+rVV10": 0.98, "optB88-vdW": 0.94, "RPBE": 0.93}, {"member": "TiSi(210)", "rev-vdW-DF2": 0.56, "r²SCAN+rVV10": 0.63, "optB88-vdW": 0.59, "RPBE": 0.62}, {"member": "Ti₅Si₃(0001)", "note": "CH3CH2C* has no spin in r²SCAN+rVV10, which would make the slab a stronger magnet. Its energy includes rev-vdW-DF2's change with spin less the clean slab's, of -0.02 eV. CH3CH2C* had the program's warning on its electronic state: unconfirmed state. CH3CHC* has no spin in r²SCAN+rVV10, which would make the slab a stronger magnet. Its energy includes rev-vdW-DF2's change with spin less the clean slab's, of -0.01 eV. CH3CHC* had the program's warning on its electronic state: unconfirmed state. H* has no spin in r²SCAN+rVV10, which would make the slab a stronger magnet. Its energy includes rev-vdW-DF2's change with spin less the clean slab's, of -0.03 eV. H* had the program's warning on its electronic state: changed order, unconfirmed state. The top has no spin in r²SCAN+rVV10, which would make the slab a stronger magnet. Its energy includes rev-vdW-DF2's change with spin less the clean slab's, of -0.02 eV. The top had the program's warning on its electronic state: unconfirmed state. ", "rev-vdW-DF2": 0.8, "r²SCAN+rVV10": 0.87, "optB88-vdW": 0.82, "RPBE": 0.88}, {"member": "ZrSi₂(021)", "rev-vdW-DF2": 0.79, "r²SCAN+rVV10": 0.91, "optB88-vdW": 0.82, "RPBE": 0.98}, {"member": "hexagonal MoSi₂(10-11)", "rev-vdW-DF2": 0.34, "r²SCAN+rVV10": 0.38, "optB88-vdW": 0.34, "RPBE": 0.48}, {"member": "tetragonal MoSi₂(110)", "rev-vdW-DF2": 0.55, "r²SCAN+rVV10": 0.61, "optB88-vdW": 0.63, "RPBE": 0.73}, {"member": "tetragonal MoSi₂(112)", "note": "CH3CHC* moves distant atoms of the slab by up to 0.44 Å, so its energy may include a change of the face itself.", "rev-vdW-DF2": 1.14, "r²SCAN+rVV10": 1.22, "optB88-vdW": 1.16, "RPBE": 1.23}, {"member": "β-Mo₂N(001)", "rev-vdW-DF2": 0.34, "r²SCAN+rVV10": 0.37, "optB88-vdW": 0.36, "RPBE": 0.39}, {"member": "γ-TiAl(110)", "rev-vdW-DF2": 0.91, "r²SCAN+rVV10": 0.97, "optB88-vdW": 0.98, "RPBE": 1.06}, {"member": "δ-Ni₂Si(100)", "rev-vdW-DF2": 0.38, "r²SCAN+rVV10": 0.4, "optB88-vdW": 0.41, "RPBE": 0.41}, {"member": "ε-TaN(10-11)", "rev-vdW-DF2": 0.54, "r²SCAN+rVV10": 0.59, "optB88-vdW": 0.55, "RPBE": 0.57}, {"member": "η₂-CuAl(001)", "rev-vdW-DF2": 1.11, "r²SCAN+rVV10": 1.14, "optB88-vdW": 1.11, "RPBE": 1.2}, {"member": "θ-CuAl₂(001)", "note": "The top moves distant atoms of the slab by up to 0.47 Å, so its energy may include a change of the face itself.", "rev-vdW-DF2": 1.15, "r²SCAN+rVV10": 1.24, "optB88-vdW": 1.13, "RPBE": 1.27}, {"member": "θ-CuAl₂(101)", "rev-vdW-DF2": 0.98, "r²SCAN+rVV10": 0.87, "optB88-vdW": 1.04, "RPBE": 1.15}], "agreement": {"margin": 0.05, "all methods but RPBE": {"on_each_member's_sign": {"agree": 49, "disagree": 0}, "on_each_pair's_order": {"agree": 909, "disagree": 32, "too_close_to_tell": 235}}, "all methods": {"on_each_member's_sign": {"agree": 49, "disagree": 0}, "on_each_pair's_order": {"agree": 862, "disagree": 74, "too_close_to_tell": 240}}, "r²SCAN+rVV10 against rev-vdW-DF2": {"on_each_member's_sign": {"agree": 49, "disagree": 0}, "on_each_pair's_order": {"agree": 948, "disagree": 5, "too_close_to_tell": 223}, "mean_difference": 0.0112, "mean_absolute_difference_as_percent_of_the_mean_size": 7.7, "mean_absolute_difference_in_changes_between_members_as_percent_of_their_mean_size": 25.6}, "optB88-vdW against rev-vdW-DF2": {"on_each_member's_sign": {"agree": 49, "disagree": 0}, "on_each_pair's_order": {"agree": 971, "disagree": 0, "too_close_to_tell": 205}, "mean_difference": 0.0471, "mean_absolute_difference_as_percent_of_the_mean_size": 7.5, "mean_absolute_difference_in_changes_between_members_as_percent_of_their_mean_size": 16.0}, "RPBE against rev-vdW-DF2": {"on_each_member's_sign": {"agree": 49, "disagree": 0}, "on_each_pair's_order": {"agree": 935, "disagree": 16, "too_close_to_tell": 225}, "mean_difference": 0.122, "mean_absolute_difference_as_percent_of_the_mean_size": 19.0, "mean_absolute_difference_in_changes_between_members_as_percent_of_their_mean_size": 32.1}}}]}